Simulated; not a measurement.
{"formula": "Ba2PtGe3", "space_group": "Fmmm", "property": "orbital make-up of the electronic states", "method": {"name": "r²SCAN, with Löwdin's projections of the states", "program": "our DFT code", "known_error": "In our tests on 61 crystals, our DFT code and VASP agreed within 0.05 eV on a centre and 1 point on a share nine times in ten, but another choice of orbitals often changes a share by 10 to 60% of itself, and typically moves a centre by 0.1 eV, or by 0.3 for an early metal's d and 0.7 for a metal's p."}, "notes": ["Our DFT code projects the states on free atoms' orbitals, made orthogonal by Löwdin's method, and our own script averages over energy, so counts and shares are approximate.", "A shell's centre is the mean energy of the middle 80% of its filled states, over all its element's atoms, and its marks are the means around their 10% and 90% points. Its count includes its share of the bonds, so a formally empty shell has one too.", "Energies are from the Fermi level, and states are counted down to −12 eV, or −17 for Ba 5p, Ge 4s and Ge 4p. A shell may have gaps between its marks, so its centre is a mean and needn't be a level. Weight in a distant band can pull a mark far out, and the centre too.", "Densities of states are of both spins, and are converged to about 5%, except beside narrow peaks and in dips. Those at the Fermi level are averaged over about 0.1 eV, so beside a steep edge they take in its tail.", "The rest of the states lies in shells that aren't named, such as most elements' outer s, or in no orbital, as between the atoms. Most metals' empty p shells aren't projected on, so their neighbours' counts and shares take in part of that weight.", "The empty d shell of Ba is projected on for the shares, and not for the counts.", "The d shell of Ba is wide enough to take in part of the neighbours' states, so its weight at the Fermi level can be too high.", "These states are calculated without spin–orbit coupling, which would split Ba 5p and Pt 5d."], "values": {"filled_shells": {"Ba 5p": {"electrons_per_atom": 6.0, "centre_eV": -13.55, "lower_mark_eV": -13.8, "upper_mark_eV": -12.9}, "Pt 5d": {"electrons_per_atom": 9.2, "centre_eV": -3.09, "lower_mark_eV": -4.4, "upper_mark_eV": -1.6}, "Ge 4s": {"electrons_per_atom": 1.5, "centre_eV": -8.4, "lower_mark_eV": -10.5, "upper_mark_eV": -3.4}, "Ge 4p": {"electrons_per_atom": 3.2, "centre_eV": -2.6, "lower_mark_eV": -7.3, "upper_mark_eV": -0.5}}, "states_at_the_fermi_level_per_eV_per_atom": 0.49, "mean_states_per_eV_per_atom_in_ranges_from_the_fermi_level": {"−1.5 to 0 eV": 0.59, "−0.3 to 0 eV": 0.52, "0 to 0.3 eV": 0.45, "0 to 1.5 eV": 0.36}, "shares_at_the_fermi_level_percent": {"Ge 4p": 49, "Ba 5d": 31, "Pt 5d": 12, "Ge 4s": 1, "the rest": 6}, "states_at_the_fermi_level_per_eV_per_atom_of_its_element": {"Ba 5d": 0.46, "Pt 5d": 0.36, "Ge 4s": 0.014, "Ge 4p": 0.48}}, "structure": {"cell": {"a": 8.689, "b": 9.975, "c": 15.049}, "sites": [["Ba", "8f", 0.25, 0.25, 0.25], ["Ba", "8h", 0, 0.2473, 0], ["Pt", "8i", 0, 0, 0.1672], ["Ge", "8i", 0, 0, 0.3313], ["Ge", "16n", 0.2466, 0, 0.0846]], "relaxed_in": "r²SCAN", "starting_structure": "a calculated one from the Alexandria database"}, "ground_state": {"method": "r²SCAN", "program": "our DFT code", "energy_above_hull_meV_per_atom": 21, "magnetic_order": "none"}, "notes_on_the_results": {"notes": ["Within 1.5 eV of the Fermi level the density of states, per eV and atom and averaged over about 0.1 eV, is highest (1.14) at −1.10 eV. It stays above half of that from −1.33 to −0.93 eV. Within 1.5 eV of the Fermi level it is lowest (0.22) at +0.40 eV."]}, "run_times": {"this_property": ["Our DFT code, r²SCAN single point with density of states, 2 runs (12 atoms, 6×6×6 k-mesh, 11×11×11 k-mesh for the density of states): 48 to 53 s each on 16 vCPUs.", "Of these, the runs added for the analysis of the shells (methods run: r²SCAN) used 13 vCPU-minutes.", "Of these, the runs added for the analysis of the Fermi level (methods run: r²SCAN) used 14 vCPU-minutes.", "A calculation may also rest on runs that weren't added for it."]}}